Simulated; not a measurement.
{"series": "A radical breaks one of a surface atom's bonds (the etchant: F; the surface: Si(100)-(2×1), with one H on each dimer atom; the site: 1; the atom's end groups: F; the atom's bonds to the solid: 3; the atom that the radical attacks: the reacting one; the kind of bond: one to the solid)", "what_changes": "the bond", "about": "These values are gathered from the members' own records, and the series may have further members that aren't given here. A pair of members is compared in the methods that have both. The methods disagree on it if two put it in opposite orders, each by more than any stated margin, and it's otherwise too close to tell if one is within that margin. Signs are counted likewise. A percentage is null where the mean size is within the margin. Agreement between methods doesn't show that they're right.", "quantities": [{"quantity": "the reaction energy, in eV", "methods_and_checks": ["Plane-wave PAW DFT on slabs in the DFT code, with no zero-point terms. A learned potential proposed the structures, r²SCAN+rVV10 converged them, and any other method is a single point on those. For five abstractions of H from silanes and germane by H or Br atoms in the gas, whose measured activation energies are 0.03 to 0.22 eV, r²SCAN+rVV10 and HSE06-D3(BJ) gave no barrier, and CCSD(T) on r²SCAN+rVV10's paths was 67% too low, so all missed our mark. The highest step of one atom's removal didn't predict the measured activation energies of eight whole etches of Si and SiO₂, and missed our mark. Three of those, all by halogens or their atoms, had a stage for which no path to a stable product was found, and the other five were off by 0.8 eV on average (about 80%). RPBE has no dispersion term, so can put a state that dispersion binds, as it does a large adsorbed molecule, far too high. The methods' agreement is therefore also counted without it."], "members": [{"member": "to *Si (a back bond)", "note": "Its own record lists a doubt. A search for the etchant's first reaction there has a record of its own.", "r²SCAN+rVV10": -3.75, "HSE06-D3(BJ)": -3.52, "rev-vdW-DF2": -3.86, "RPBE": -3.37}, {"member": "to *SiH (a dimer bond)", "note": "Its own record lists a doubt.", "r²SCAN+rVV10": -4.06, "HSE06-D3(BJ)": -3.83, "rev-vdW-DF2": -4.12, "RPBE": -3.58, "ωB97M-V": -3.93}], "agreement": {"margin": 0.03, "all methods but RPBE": {"on_each_member's_sign": {"agree": 2, "disagree": 0}, "on_each_pair's_order": {"agree": 1, "disagree": 0}}, "all methods": {"on_each_member's_sign": {"agree": 2, "disagree": 0}, "on_each_pair's_order": {"agree": 1, "disagree": 0}}, "HSE06-D3(BJ) against r²SCAN+rVV10": {"on_each_member's_sign": {"agree": 2, "disagree": 0}, "on_each_pair's_order": {"agree": 1, "disagree": 0}, "mean_difference": 0.23, "mean_absolute_difference_as_percent_of_the_mean_size": 5.9, "mean_absolute_difference_in_changes_between_members_as_percent_of_their_mean_size": 0.0}, "rev-vdW-DF2 against r²SCAN+rVV10": {"on_each_member's_sign": {"agree": 2, "disagree": 0}, "on_each_pair's_order": {"agree": 1, "disagree": 0}, "mean_difference": -0.085, "mean_absolute_difference_as_percent_of_the_mean_size": 2.2, "mean_absolute_difference_in_changes_between_members_as_percent_of_their_mean_size": 16.1}, "RPBE against r²SCAN+rVV10": {"on_each_member's_sign": {"agree": 2, "disagree": 0}, "on_each_pair's_order": {"agree": 1, "disagree": 0}, "mean_difference": 0.43, "mean_absolute_difference_as_percent_of_the_mean_size": 11.0, "mean_absolute_difference_in_changes_between_members_as_percent_of_their_mean_size": 32.3}}}]}